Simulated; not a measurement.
{"formula": "Ba8Mg2In", "space_group": "C2/m", "property": "Bader charges", "method": {"name": "r²SCAN, with Bader's analysis of the density", "program": "our DFT code", "known_error": "In our tests on over 100 crystals, our DFT code's and VASP's mean charges of an element differed by 0.01 e in the median, and by about 0.3 e at most, in perchlorates, where our DFT code's match a calculation with all the electrons."}, "notes": ["Sites are numbered by element in the order of the structure's list, and are given only where an element's atoms differ by 0.05 e or more.", "A Bader charge is not an oxidation state: in a salt it's usually smaller, and in an alloy it also counts how the atoms share the space.", "Our own script averages the atoms' charges, and gives any maximum of the density on a bond between two like atoms of a non-metal or metalloid to those atoms."], "caution": "Some of these results are doubtful; see the notes after them.", "structure": {"cell": {"a": 22.038, "b": 6.257, "c": 8.575, "beta": 108.35}, "sites": [["Ba", "4i", 0.0933, 0, 0.4321], ["Ba", "4i", 0.1574, 0, 0.9538], ["Ba", "4i", 0.2962, 0, 0.703], ["Ba", "4i", 0.4765, 0, 0.2049], ["Mg", "4i", 0.3167, 0, 0.2908], ["In", "2a", 0, 0, 0]], "relaxed_in": "r²SCAN", "starting_structure": "a calculated one from the Alexandria database"}, "values": {"mean_charges_e": null}, "ground_state": {"method": "r²SCAN", "program": "our DFT code", "energy_above_hull_meV_per_atom": 25, "magnetic_order": "ferrimagnetic", "kind_of_order_is_decided_in_this_method": false}, "notes_on_the_results": {"notes": ["A run for this analysis departs from the ground state's: a moment differs by 0.47 μB. So one of the two isn't converged, or they are in different states. For that reason its figures, which follow, don't count as the crystal's values.", "Bader charges, in e, as each element's mean: Ba +0.75, Mg −1.81 and In −2.41.", "Where an element's atoms differ, their charges by site are: Ba1 +0.70, Ba2 +0.82, Ba3 +0.70 and Ba4 +0.79.", "The atoms' regions have mean volumes, in Å³, of: Ba 43.7, Mg 69.6 and In 72.2.", "The remaining notes are on the crystal's structure and ground state.", "The magnetic order is undecided, since the lowest states are too close to rank with confidence. DFT often gives a metal weak moments that the real one lacks, so this one's may not be real."]}, "run_times": {"this_property": ["Our DFT code, r²SCAN single point with Bader charges (11 atoms, 200 k-points, spin-polarised): 19 min on 16 vCPUs (AMD EPYC)."]}}